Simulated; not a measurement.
{"formula": "PdPt2", "space_group": "I4/mmm", "property": "band gap", "method": {"name": "HSE06, without phonons or spin–orbit coupling", "program": "dft", "known_error": "In our tests HSE06 closed several narrow gaps, of up to 0.3 eV, and an optical one of 0.75 eV. A zero can also be false where the real crystal has a lower symmetry."}, "notes": ["The remaining notes are on the crystal's structure and ground state.", "Another structure of this formula, one from our own calculations in space group P-1, lies 12 meV per atom below the crystal."], "caution": "The crystal's structure or ground state is in some doubt; see the notes after the results.", "structure": {"cell": {"a": 2.773, "c": 11.834}, "sites": [["Pd", "2a", 0, 0, 0], ["Pt", "4e", 0, 0, 0.3337]], "relaxed_in": "r²SCAN", "starting_structure": "a calculated one from the Alexandria database"}, "values": {"band_gap_eV": 0.0}, "ground_state": {"method": "r²SCAN", "program": "dft", "energy_above_hull_meV_per_atom": 14, "band_gap_eV": 0.0, "band_gap_with_spin_orbit_eV": 0.0, "magnetic_order": "ferromagnetic"}, "notes_on_the_results": {"notes": ["Neither spin has a gap at the Fermi level in HSE06.", "The remaining notes are on the crystal's structure and ground state.", "DFT often gives a metal weak moments that the real one lacks, so this one's may not be real.", "The moments vanish in a run with spin–orbit coupling, so the magnetic order that is given may exist only without it."]}, "run_times": {"this_property": ["HSE06 single point with band energies (3 atoms, 512 k-points, bands at 6 k-points, spin-polarised): 2.8 h on 16 vCPUs (AMD EPYC).", "HSE06 single point (3 atoms, 512 k-points, spin-polarised): 47 min on 16 vCPUs (AMD EPYC).", "Together these used 57 vCPU-hours."]}}